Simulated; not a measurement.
{"formula": "Ni5Pd6Cu", "space_group": "Immm", "property": "Bader charges", "method": {"name": "r²SCAN, with Bader's analysis of the density", "program": "our DFT code", "known_error": "In our tests on over 100 crystals, our DFT code's and VASP's mean charges of an element differed by 0.01 e in the median, and by about 0.3 e at most, in perchlorates, where our DFT code's match a calculation with all the electrons."}, "notes": ["A Bader charge is not an oxidation state: in a salt it's usually smaller, and in an alloy it also counts how the atoms share the space.", "Our own script averages the atoms' charges, and gives any maximum of the density on a bond between two like atoms of a non-metal or metalloid to those atoms.", "Electrons between the atoms, as in an electride, count as an atom's unless the density has a maximum there.", "The remaining notes are on the crystal's structure and ground state.", "r²SCAN can give a metal moments that are too large, or that the real one lacks, and can choose the wrong order."], "structure": {"cell": {"a": 3.826, "b": 7.076, "c": 11.498}, "sites": [["Ni", "2a", 0, 0, 0], ["Ni", "4i", 0, 0, 0.3311], ["Ni", "4j", 0.5, 0, 0.1661], ["Pd", "4h", 0, 0.2508, 0.5], ["Pd", "8l", 0, 0.25, 0.1672], ["Cu", "2d", 0.5, 0, 0.5]], "relaxed_in": "r²SCAN", "starting_structure": "a calculated one from the Alexandria database"}, "values": {"mean_charges_e": {"Ni": 0.28, "Pd": -0.27, "Cu": 0.23}, "mean_basin_volumes_Å3": {"Ni": 10.9, "Pd": 15.1, "Cu": 10.9}}, "ground_state": {"method": "r²SCAN", "program": "our DFT code", "energy_above_hull_meV_per_atom": 51, "magnetic_order": "ferromagnetic"}, "run_times": {"this_property": ["Our DFT code, r²SCAN single point with Bader charges (12 atoms, 540 k-points, spin-polarised): 45 s on 16 vCPUs (AMD EPYC)."]}}